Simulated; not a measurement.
{"formula": "Sb2S3", "space_group": "C2/m", "property": "Seebeck coefficient against doping and temperature", "of": {"carriers": "holes"}, "method": {"name": "Boltzmann equation at a constant relaxation time, on HSE06's bands with spin–orbit coupling, as our own script fitted them to its levels and r²SCAN's", "program": "The DFT code and BoltzTraP2 26.3.1", "known_error": "In our only tests with gaps over 1 eV in r²SCAN, on three oxides and TiCoSb, whose gaps reach 2.2 eV, it fell short of all 14 measured coefficients, typically by a third. Our checks add no k-points between the lines that a note describes, so a value can occasionally be off by several times what they show, above all where many bands cross near an edge, as in a supercell."}, "notes": ["Each mass is that of one parabolic band with as many holes and the same conductivity or Seebeck coefficient.", "The values without an axis are for grains of all orientations side by side. In so low a symmetry the axes are the conductivity's principal ones, which are found anew at each doping and temperature.", "While one sign of carrier conducts, the coefficient depends on how the relaxation time changes with energy, and not on its length. The second set of values has scattering in proportion to the density of states, which in doped crystals missed measurements by more, nearly always falling short, and sometimes had the wrong sign.", "The highest power factor is sought among the dopings of 10¹⁷ to 10²¹ per cm³ that give the coefficient the carriers' own sign, and leave the Fermi level within 0.5 eV of the gap.", "Doping only moves the Fermi level in the static crystal's bands, which is crude at 10²¹ per cm³. Phonon drag and polarons are left out, and whether the crystal can be so doped or so heated isn't calculated.", "The remaining notes are on the crystal's structure and ground state.", "The gap in r²SCAN+rVV10 is typically 20 to 30% too narrow, by our tests."], "caution": "The crystal's structure or ground state is in some doubt; see the notes after the results.", "values": {"net_doping_per_cm3": [1e+18, 1e+19, 1e+20, 1e+21], "seebeck_coefficient_microvolt_per_K": {"300 K": [626, 429, 238, 65], "600 K": [699, 500, 303, 110], "900 K": [734, 536, 338, 142]}, "seebeck_coefficient_with_scattering_by_density_of_states_microvolt_per_K": {"300 K": [555, 360, 187, 51], "600 K": [662, 464, 270, 90], "900 K": [703, 505, 308, 116]}, "seebeck_coefficient_by_axis_microvolt_per_K": {"best conducting": {"300 K": [623, 426, 236, null], "600 K": [688, 490, 292, 127], "900 K": [752, 553, 356, 161]}, "second": {"300 K": [630, 433, 243, null], "600 K": [712, 513, 316, 91], "900 K": [715, 517, 318, 116]}, "third": {"300 K": [623, 425, 231, 59], "600 K": [690, 492, 294, 104], "900 K": [728, 530, 332, 141]}}, "conductivity_over_relaxation_time_1e18_per_ohm_m_s": {"300 K": [0.024, 0.24, 2.3, 22], "600 K": [0.021, 0.21, 2.1, 20], "900 K": [0.02, 0.2, 2.0, 18]}, "conductivity_over_relaxation_time_by_axis_1e18_per_ohm_m_s": {"best conducting": {"300 K": [0.033, 0.33, 3.2, 29], "600 K": [0.029, 0.29, 2.8, 29], "900 K": [0.028, 0.28, 2.8, 28]}, "second": {"300 K": [0.029, 0.29, 2.8, 29], "600 K": [0.028, 0.28, 2.8, 25], "900 K": [0.025, 0.25, 2.4, 21]}, "third": {"300 K": [0.0083, 0.083, 0.79, 6.8], "600 K": [0.0071, 0.071, 0.7, 6.1], "900 K": [0.0063, 0.063, 0.62, 5.6]}}, "undoped_seebeck_coefficient_microvolt_per_K": {"900 K": -430}, "undoped_seebeck_coefficient_with_scattering_by_density_of_states_microvolt_per_K": {"900 K": -814}, "undoped_seebeck_coefficient_by_axis_microvolt_per_K": {"best conducting": {"900 K": -484}, "second": {"900 K": -368}, "third": {"900 K": -380}}, "undoped_conductivity_over_relaxation_time_1e18_per_ohm_m_s": {"900 K": 0.00034}, "undoped_conductivity_over_relaxation_time_by_axis_1e18_per_ohm_m_s": {"best conducting": {"900 K": 0.00052}, "second": {"900 K": 0.00027}, "third": {"900 K": 0.00023}}, "undoped_carriers_of_each_sign_per_cm3": {"900 K": 4900000000000000.0}, "fermi_level_below_the_valence_band_top_eV": {"300 K": [-0.12, -0.06, 0.0, 0.13], "600 K": [-0.3, -0.18, -0.06, 0.11], "900 K": [-0.49, -0.32, -0.13, 0.09]}, "conductivity_mass_in_electron_masses": {"300 K": [1.2, 1.2, 1.2, 1.3], "600 K": [1.3, 1.3, 1.3, 1.4], "900 K": [1.4, 1.4, 1.4, 1.6]}, "seebeck_mass_in_electron_masses": {"300 K": [2.8, 2.8, 2.9, 2.2], "600 K": [2.5, 2.4, 2.4, 2.0], "900 K": [2.2, 2.1, 2.1, 1.9]}, "highest_power_factor_over_relaxation_time_1e10_W_per_m_K2_s": {"300 K": 15, "600 K": 29, "900 K": 38}, "doping_at_that_power_factor_per_cm3": {"300 K": 3e+20, "600 K": 5e+20, "900 K": 7e+20}, "seebeck_coefficient_at_that_power_factor_microvolt_per_K": {"300 K": 155, "600 K": 173, "900 K": 177}, "gap_of_these_bands_eV": 1.69}, "structure": {"cell": {"a": 14.374, "b": 3.793, "c": 9.482, "beta": 97.82}, "sites": [["Sb", "4i", 0.0068, 0, 0.2928], ["Sb", "4i", 0.2461, 0, 0.6832], ["S", "4i", 0.1509, 0, 0.1715], ["S", "4i", 0.3533, 0, 0.5034], ["S", "4i", 0.4301, 0, 0.1468]], "relaxed_in": "r²SCAN+rVV10", "starting_structure": "a guess, made by putting other elements into another crystal's structure, and relaxing or resizing it with learned potentials"}, "ground_state": {"method": "r²SCAN+rVV10", "program": "dft", "energy_above_hull_meV_per_atom": 41, "magnetic_order": "none"}, "notes_on_the_results": {"notes": ["The bands are r²SCAN's, corrected by a fit to HSE06's own levels at 39 k-points. Near the edges the fit misses a point that is left out of it by about 7 meV, on average.", "The bands have a gap of 1.69 eV, against a gap of 1.34 eV in r²SCAN with spin–orbit coupling.", "Within 0.3 eV of their top, the valence bands have maxima at a point near k = (0.81, 0, −0.21) (2 valleys). Here k is in the reciprocal axes of the conventional cell. Valleys with a barrier of under 15 meV between them count as one. Where two bands cross, the interpolation can make the crossing look like a valley.", "The sums count the calculated bands' states within 1.2 eV of the band edges, with BoltzTraP2's limit on the Fermi function's argument (fd._FD_XMAX) set to 60. For the second set, our script finds the mean squared velocity at each energy in bins of 0.005 meV, on up to eight randomly shifted k-meshes.", "BoltzTraP2 interpolated the bands from 868 k-points that symmetry leaves distinct, and misses further points near the edges by about 1 meV. The crystal's lattice planes lie up to 9.4 Å apart, so each k-point near a band edge was put on a line of 12 across the zone, at right angles to those planes. As a check, the sums were repeated with lines of half as many, and with a Fourier series that is smoother from one line to the next, each time with other random shifts. That changes the given tables of Seebeck coefficients and conductivities by 3% or less, with a coefficient's size taken as at least 86 μV/K and at most 500. Any that it changes by over 5%, or doesn't give, is null, as is an axis's coefficient wherever its conductivity is. So is any mass or power factor that rests on one, or itself changes by over 10%, or whose best doping isn't settled.", "The undoped values hang on the gap, and the coefficient above all on the assumption that electrons and holes have the same relaxation time. At 900 K they hold only for a perfect crystal, since a real one's defects can outnumber so few carriers. At 300 and 600 K so few carriers cross the gap that they aren't given.", "The remaining notes are on the crystal's structure and ground state.", "Started from a learned potential's guess instead, DFT relaxes the crystal into another form, with space group C2/m and 24.91 Å³ per atom, which is 13 meV per atom lower.", "The crystal lies 41 meV per atom above another structure of this formula, one from the Materials Project in space group Pnma."]}, "run_times": {"this_property": ["r²SCAN single point, 2 runs (10 atoms): 8 s (40 k-points) and 14 s (144 k-points) on 4 vCPUs (AMD EPYC).", "r²SCAN single point with band energies (10 atoms, 40 k-points, bands at 98 k-points): 8 s on 16 vCPUs (AMD EPYC).", "r²SCAN single point with band energies, 3 runs (10 atoms, 40 k-points): from 8 s (bands at 10 k-points) to 13 s (bands at 65 k-points) on 4 vCPUs (AMD EPYC), summing to 34 s.", "r²SCAN+SOC single point with band energies, 11 runs (10 atoms, 40 k-points): from 9 s (bands at 9 k-points) to 1.7 min (bands at 114 k-points) on 16 vCPUs, summing to 8.8 min.", "Gaussian-process model of a hybrid's correction to the bands, 3 runs: 3 to 4 s each on 4 vCPUs (AMD EPYC), summing to 10 s.", "HSE06+SOC single point with band energies, 2 runs (10 atoms, 25 k-points, light settings): 2.4 min (bands at 12 k-points) and 4.2 min (bands at 18 k-points) on 16 vCPUs (AMD EPYC).", "BoltzTraP2, band interpolation and Boltzmann transport, 3 runs (10 atoms, 8 bands): from 15 s (694 irreducible k-points) to 19 s (868 irreducible k-points) on 4 vCPUs (AMD EPYC), summing to 50 s.", "BoltzTraP2, band interpolation and search for valleys (10 atoms, 8 bands, 416 irreducible k-points): 6 s on 4 vCPUs (AMD EPYC).", "Together these used 4.3 vCPU-hours."]}}